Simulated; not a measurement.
{"formula": "CoPdPt2O6", "space_group": "Cmmm", "property": "relaxed structure and formation energy", "method": {"name": "r²SCAN+U (U = 2.3 eV on Co)", "program": "our DFT code", "known_error": "On oxides and halides with a U in our tests, it missed measured formation enthalpies by 0.03 eV per atom and volumes by 1% on average. Its competing phases and elements may have used any of our builds. Put on one zero, their energies agreed within 0.13 meV per atom in nine of ten, but about one magnetic run in fifty ended in another state."}, "notes": ["A learned potential took the relaxation's first steps, and DFT finished it. No distortion of lower symmetry was looked for, except any that an order of spins or orbitals brings, so the crystal may be unstable against one.", "The values with spin–orbit coupling rest on a further run, with no atom moved and the spins started along c. All the others leave it out. In our tests on six compounds, our DFT code and VASP differed by 0.01 eV per atom on average in the coupling's effect on the formation energy.", "The hull is built from a list of measured and predicted phases of these elements, in the same method. Most of those were relaxed by a learned potential and then loosely by DFT, which in a few left the potential's cell as it was.", "The energies of the metals with a U, and of O₂, F₂ and Cl₂, each have a shift that is fitted to measured formation enthalpies.", "A label such as O1 counts that element's sites, in the structure's order.", "Our list of phases has no other structure of this formula, so none was compared.", "Its gap is called direct or indirect in the zone of the magnetic cell, which is twice as large as the crystal's primitive cell and folds its bands.", "In our tests on oxides, the gap in r²SCAN with a U missed measured ones by 0.5 eV on average, and was about as often too wide as too narrow.", "r²SCAN+U can choose the wrong magnetic order, or give one to a crystal that really has none."], "caution": "Some of these results are doubtful; see the notes after them.", "values": {"formation_energy_eV_per_atom": -0.886, "energy_above_hull_meV_per_atom": 0, "band_gap_eV": 0.95, "gap_is_direct": true, "least_direct_gap_eV": 0.95, "density_g_per_cm3": 9.74, "volume_Å3_per_atom": 11.11, "magnetic_order": "antiferromagnetic", "kind_of_order_is_decided_in_this_method": true, "net_moment_μB_per_formula_unit": 0.0, "formation_energy_with_spin_orbit_eV_per_atom": -0.9, "band_gap_with_spin_orbit_eV": 0.95, "dimensions_of_bonding": 3, "is_polar": false, "nearest_neighbours_Å": {"Pd–O": 1.97, "Pt–O": 2.01, "Co–O": 2.16}, "neighbours": {"Co": "8 O (4 at 2.16 and 4 at 2.39 Å) [distorted CoO₈ cube]", "Pd": "4 O at 1.97 Å [PdO₄ square, angles 80 to 100°]", "Pt": "6 O (4 at 2.01 and 2 at 2.03 Å) [PtO₆ octahedron, angles 76 to 104°]", "O1": "2 Pt at 2.03 Å and 2 Co at 2.16 Å", "O2": "1 Pd at 1.97 Å, 2 Pt at 2.01 Å and 1 Co at 2.39 Å"}, "shortest_distances_of_other_pairs_Å": {"Co–Co": 3.17, "Pd–Pd": 3.17, "Pt–Pt": 3.17, "Co–Pt": 3.43, "Pd–Pt": 3.43, "Co–Pd": 3.53}, "lowest_mixture_of_other_formulas": [{"formula": "PtO2", "space_group": "Pnnm", "share_of_atoms": 0.375, "formation_energy_eV_per_atom": -0.724, "structure_is_from": "the Materials Project"}, {"formula": "CoPt3O6", "space_group": "Cmmm", "share_of_atoms": 0.25, "formation_energy_eV_per_atom": -0.873, "structure_is_from": "the Materials Project"}, {"formula": "PdO", "space_group": "P4_2/mmc", "share_of_atoms": 0.2, "formation_energy_eV_per_atom": -0.66, "structure_is_from": "the Materials Project"}, {"formula": "Co3O4", "space_group": "Fd-3m", "share_of_atoms": 0.175, "formation_energy_eV_per_atom": -1.309, "structure_is_from": "the Materials Project"}], "energy_above_that_mixture_meV_per_atom": -35}, "structure": {"cell": {"a": 7.051, "b": 9.942, "c": 3.17}, "sites": [["Co", "2a", 0, 0, 0], ["Pd", "2b", 0.5, 0, 0], ["Pt", "4f", 0.25, 0.25, 0.5], ["O", "4j", 0, 0.1483, 0.5], ["O", "8p", 0.2131, 0.3721, 0]], "relaxed_in": "r²SCAN+U (U = 2.3 eV on Co)", "before_relaxation": {"source": "a calculated one from the Open Quantum Materials Database", "space_group": "Cmmm", "cell": {"a": 7.068, "b": 9.964, "c": 3.183}, "sites": [["Co", "2a", 0, 0, 0], ["Pd", "2b", 0.5, 0, 0], ["Pt", "4f", 0.25, 0.25, 0.5], ["O", "4j", 0, 0.1468, 0.5], ["O", "8p", 0.2155, 0.3734, 0]]}}, "notes_on_the_results": {"notes": ["Through its 8 O, Co shares edges with 2 Co, 2 Pd and 8 Pt. Through its 4 O, Pd shares edges with 2 Co, and corners with 8 Pt. Through its 6 O, Pt shares edges with 4 Co and 2 Pt, and corners with 4 Pd and 2 Pt (Pt–O–Pt 120°).", "The formation energy is relative to Co's fitted energy, fcc Pd (ferromagnetic in r²SCAN, unlike the real metal; the moments lower that metal by about 10 meV per Pd atom), fcc Pt and O₂'s fitted energy.", "Occupations of the d shells' natural orbitals, out of 1 for each spin, with U = 2.3 eV on Co: Co, majority 1.00 × 3, 0.99 × 2 and minority 0.99 × 2, 0.13, 0.07, 0.05.", "The electrons with a U may settle in several states, and this is the lowest that a search found in this cell."]}, "run_times": {"relaxation_and_ground_state": ["The learned potential PET-OMat, first guess at the structure, which DFT may not use (10 atoms): 9 s on 4 vCPUs (AMD EPYC).", "Our DFT code, r²SCAN+U single point, 18 runs: from 10 s (10 atoms, 150 k-points, light settings) to 30 s (20 atoms, 84 k-points, spin-polarised, light settings) on 4 vCPUs (AMD EPYC), summing to 4.8 min.", "Our DFT code, r²SCAN+U single point, 5 runs (spin-polarised): from 9 s (20 atoms, 80 k-points, light settings) to 19 s (40 atoms, 48 k-points, light settings) on 16 vCPUs (AMD EPYC), summing to 70 s.", "Our DFT code, r²SCAN+U search for the lowest filling of the orbitals, 2 runs (spin-polarised, light settings): 16 s (20 atoms, 16 k-points) and 28 s (10 atoms, 45 k-points) on 4 vCPUs (AMD EPYC).", "Our DFT code, r²SCAN+U relaxation (10 atoms, 168 k-points, spin-polarised, 5 steps): 14 s on 16 vCPUs (AMD EPYC).", "Our DFT code, r²SCAN+U single point with band energies, 3 runs (20 atoms, spin-polarised): from 11 s (72 k-points, bands at 9 k-points) to 31 s (180 k-points, bands at 103 k-points) on 16 vCPUs (AMD EPYC), summing to 56 s.", "Our DFT code, r²SCAN+U+SOC single point with band energies (20 atoms, 72 k-points, bands at 9 k-points): 2.3 min on 16 vCPUs (AMD EPYC).", "Together these used 96 vCPU-minutes."]}}